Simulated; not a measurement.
{"film": "amorphous InGaZnO₄ of low density (4.75 g/cm³)", "defect": "one added H", "method": "Plane-wave PAW DFT in VASP 6.6.1, with the potentials In_d, Ga_d_GW, Zn, O and H, at 450 eV, in a periodic amorphous cell of about 72 metal atoms, made self-consistent at the one k-point (¼, ¼, ¼). Each run begins with a rough one in PBEsol, which in a charged cell gives a BRMIX warning, as it starts from neutral atoms. Every run is a single point at a structure that r²SCAN relaxed in our DFT code, in a cell that a learned potential had quenched. A defect's structure is a minimum from a search about one site. It needn't be the lowest there, nor its charge the stable one. The cell has one defect for about 100 O, and a uniform background cancels any charge. Its O are matched to the perfect film's by the least movement, which also names any vacant site, and a distance from the defect is from the nearest of that site and its H. r²SCAN and LAK are meta-GGAs, and HSE06 is a screened hybrid. A shift is a core electron's binding energy, as XPS sees it, less its element's mean in the perfect cell. An initial-state shift has no hole, and is that of the depth of r²SCAN's 1s level, for the metals too. A shift with the hole comes from the cost in total energy of taking an electron from one atom's O 1s, In 3d, Ga 2p or Zn 2p shell and out of the cell, while the valence electrons relax, without spin, and the atoms and the other core electrons are held. That cost less the 1s level's depth is set against its mean over eight O, or two atoms of that metal, drawn at random from the perfect cell, and the difference is added to the initial-state shift. A defect's cell is aligned with the perfect one on the levels of the half of the atoms that lie furthest from the defect. The atoms described are any hydroxyl's O, the nearest metal to any H on metal and, where electrons are trapped, the nearby metal or pair of metals whose spheres gain most s electrons in r²SCAN. Beside an H, those must also match the metals that hold the electrons in our DFT code. If that leaves no O or no metal, the most changed one is added, which is that within 4 Å whose 1s level the defect moves most, up or down. In, Ga and Zn count as bonded to O within 2.65, 2.35 and 2.5 Å, and to H within 2.45, 2.2 and 2.25, and H to O within 1.3.", "film's_making": "The film is modelled by 8 cubic, periodic and stoichiometric cells of 168 atoms, with no surface and no hydrogen of their own. A learned potential cooled each from a melt, at 10 K/ps from 1,900 to 700 K, in a swollen box that it then released, which left it less dense, with wider voids. r²SCAN relaxed the cells to zero pressure, though a cube keeps a shear stress of about 1 GPa, and aged them: it put a vacancy (neutral, and +2) or a proton at each O, or a hydride beside each metal atom, relaxed, undid that and relaxed again, and kept any form that was over 0.04 eV lower with no O–O or metal–metal bond. A wider search can still find lower ones. A sputtered or ALD film isn't made so, and its structure may differ.", "known_errors": "An initial-state shift can have the wrong sign beside a defect: in our first 450 or so defects, r²SCAN's hole added 0.4 to 1.0 eV at a hydroxyl, and took 0.3 to 1.0 eV from a metal with trapped electrons, 0.2 ± 0.1 from a hydride's metal and 0.1 ± 0.2 from an O beside a vacancy. Beside a charged defect that was alone, with no free carriers, the shifts would be roughly 0.2 eV higher for each positive charge and lower for each negative one, which can be 100% of them, and that isn't added. The few drawn atoms leave the zero of the shifts with a hole unsure by about 0.04 eV, or 8% of a shift of 0.5 eV. In five defects' cells, a cutoff of 600 eV or four k-points moved r²SCAN's shifts by at most 0.01 eV, or 2% of their mean size. Between gases, such shifts were within about 5% of those of PySCF with all electrons, though each metal had only two or three gases. No larger cell was tried, and no second code has repeated a film.", "lab_check": "Against hydroxyls' measured O 1s shifts in eight crystalline hydroxides and oxyhydroxides, r²SCAN's were 14% (0.16 eV) off on average, mostly too small, which passes our bar of 25%. LAK's and HSE06's were 12% off. In amorphous InGaZnO₄, ZnGa₂O₄ and ZnAl₂O₄, seven separations of O 1s from a metal's line, less the same in that metal's own oxide, were 92% (0.23 eV) off in r²SCAN, which misses that bar, though the sources themselves scatter by 0.1 to 0.3 eV. The shifts of metal–metal bonds in GaSe and InSe had the right sign and were 33% too small, but are too few for a test. No shift at a vacancy or a hydride was checked.", "series": "XPS shifts: added H atoms in amorphous InGaZnO₄ of low density (4.75 g/cm³)", "cell": {"name": "cell 4, site 97", "atoms_with_no_defect": "In24 Ga24 Zn24 O96", "side_Å": 13.71, "film's_density_g/cm³": 4.75}, "charge": "+1", "hydrogen_is": "a hydroxyl", "atoms_within_4_Å_of_the_defect_or_described_below,_by_their_numbers_in_this_cell,_xyz_in_Å": "H 168: 0.00 0.00 0.00; O 97: 0.38 -0.86 0.21; O 94: -2.04 -0.60 -1.37; In 18: 2.37 -0.73 0.73; In 13: -1.51 -2.11 -0.18; O 144: -2.68 1.73 0.39; O 76: -1.94 -1.95 1.84; O 89: 2.21 0.30 2.54; Zn 63: -1.62 -0.79 -3.19; O 130: 0.32 -1.42 -3.38; Zn 60: -3.59 0.32 -0.79; O 74: -0.20 -3.50 -1.14; Zn 71: 1.30 -1.02 3.46; O 116: 3.86 0.38 -0.04", "about_this_form": ["A wider search in r²SCAN has since found a lower form at this site and charge."], "atoms": [{"line": "O 1s of atom 97", "is": "a hydroxyl's O", "neighbours_(and_how_many_O_each_metal_has)": "In at 2.06 Å (4 O), In at 2.30 Å (5 O); H at 0.968 Å", "from_the_defect_Å": 0.97, "in_the_perfect_film": "Zn at 2.06 Å (4 O), In at 2.07 Å (4 O), In at 2.09 Å (5 O)", "moved_from_there_Å": 1.0, "initial-state_shift_in_r²SCAN_eV": 0.73, "of_which_the_change_from_the_perfect_film_eV": 0.74, "shift_with_the_hole_eV": {"r²SCAN": 1.5, "LAK": 1.63, "HSE06": 1.53}}, {"line": "Zn 2p of atom 71", "is": "the most changed metal within 4 Å", "neighbours": "O at 1.84, 1.85 and 1.93 Å; nearest metal In at 2.95 Å", "from_the_defect_Å": 3.83, "in_the_perfect_film": "O at 1.90, 1.94, 2.05 and 2.06 Å; nearest metal Zn at 2.77 Å", "moved_from_there_Å": 0.48, "initial-state_shift_in_r²SCAN_eV": 0.81, "of_which_the_change_from_the_perfect_film_eV": 0.71, "shift_with_the_hole_eV": {"r²SCAN": 0.7, "LAK": 0.73, "HSE06": 0.73}}], "other_atoms_within_4_Å": {"columns": "the atom (and its neighbours), its distance from the defect in Å, its initial-state shift in r²SCAN, and the change in that from the perfect film, in eV", "rows": ["O 94 (InZn2) 2.53 -0.62 -0.18", "In 18 (4 O) 2.59 0.51 0.19", "In 13 (5 O) 2.60 -0.12 -0.21", "O 144 (Ga2Zn) 3.22 -0.26 0.01", "O 76 (InGaZn, was InGa2Zn) 3.31 -0.06 -0.71", "O 89 (InGaZn) 3.38 0.51 0.79", "Zn 63 (4 O) 3.67 -0.38 -0.10", "O 130 (InGaZn) 3.68 0.11 -0.04", "Zn 60 (4 O) 3.69 -0.58 -0.05", "O 74 (In2Ga) 3.69 0.66 0.20", "O 116 (In3) 3.88 0.22 -0.01"]}, "initial-state_shifts_in_r²SCAN_of_the_cell's_95_O_other_than_a_hydroxyl's": {"mean_change_from_the_perfect_film_of_the_7_within_4_Å_eV": 0.01, "greatest_eV": {"here": 0.92, "at_the_same_sites_in_the_perfect_film": 0.94}, "number_over_+0.8_eV": {"here": 2, "at_the_same_sites_in_the_perfect_film": 2}}, "rough_addition_to_the_shifts_beside_the_defect_if_it_were_alone,_with_no_background_or_free_carriers,_as_a_point_charge_in_the_film's_calculated_static_permittivity_eV": 0.3, "mean_seconds_for_one_hole_on_16_vCPUs,_with_the_last_two_starting_from_r²SCAN's_orbitals": {"the start in PBEsol": 398, "r²SCAN": 608, "LAK": 874, "HSE06": 3536}, "run_times": ["r²SCAN ground state, with core levels and field gradients, in VASP, 2 runs (168 to 169 atoms): 566 to 793 s each on 16 vCPUs (AMD EPYC, Intel Xeon).", "single points with a core hole in r²SCAN, then LAK, then HSE06, in VASP, 2 runs (169 atoms): 4,870 to 5,964 s each on 16 vCPUs (AMD EPYC, Intel Xeon).", "LAK ground state, with core levels and field gradients, in VASP (169 atoms): 1,022 s on 16 vCPUs (Intel Xeon).", "HSE06 ground state, with core levels and field gradients, in VASP (169 atoms): 4,970 s on 16 vCPUs (Intel Xeon)."]}